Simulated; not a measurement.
{"formula": "BiFe(AsO4)2", "space_group": "I-4m2", "property": "refractive index and optical absorption", "method": {"name": "r²SCAN+U by independent particles, moved to HSE06's gap, without excitons, local fields, phonons or spin–orbit coupling", "program": "dft", "known_error": "We have no test on magnets, and in our tests on 54 other crystals with direct gaps over 1.2 eV, it missed the refractive index measured below the gap by 3% on average."}, "notes": ["In a magnet one shift for all transitions is crude, and those within an ion's own shell, which colour many such crystals, are missing. If p, d or f levels of Bi form a band edge, spin–orbit coupling mixes them, which can brighten a weak or forbidden transition, though not one that parity forbids, and can shrink the spread between polarisations.", "Spin–orbit coupling, which is left out, narrows the band gap by an estimated 0.05 eV, and may move the onsets by as much.", "The onsets share the error of HSE06's gap. In our tests on 44 magnetic insulators of 3d metals, HSE06 missed the measured gap, mostly an edge of absorption, by 0.7 eV on average, and was usually too wide.", "The remaining notes are on the crystal's structure and ground state.", "In our tests on oxides, the gap in r²SCAN with a U missed measured ones by 0.5 eV on average, and was about as often too wide as too narrow.", "r²SCAN+U can choose the wrong magnetic order, or give one to a crystal that really has none."], "caution": "Some of these results are doubtful; see the notes after them.", "values": {"refractive_index_at_long_wavelengths": 2.13, "electronic_permittivity": 4.53, "refractive_index_at_589_nm": 2.27, "refractive_index_at_589_nm_by_polarisation": {"across c": 2.23, "along c": 2.36}, "birefringence_at_long_wavelengths": 0.123, "birefringence_at_589_nm": 0.17, "abbe_number": null, "onset_of_direct_absorption_at_1_per_μm_eV": 1.88, "onset_above_band_gap_eV": 0.26, "onset_of_direct_absorption_at_10_per_μm_eV": 3.35, "direct_absorption_at_589_nm_per_μm": 2.4, "efficiency_of_an_ideal_solar_cell_0.5_μm_thick_by_direct_absorption_percent": 20.4}, "structure": {"cell": {"a": 7.011, "c": 6.182}, "sites": [["Bi", "2a", 0, 0, 0], ["Fe", "2c", 0, 0.5, 0.25], ["As", "2b", 0, 0, 0.5], ["As", "2d", 0, 0.5, 0.75], ["O", "8i", 0.1908, 0, 0.6696], ["O", "8i", 0.3272, 0, 0.0596]], "relaxed_in": "r²SCAN+U (U = 2.5 eV on Fe)", "starting_structure": "a calculated one from the Alexandria database"}, "ground_state": {"method": "r²SCAN+U", "program": "dft", "energy_above_hull_meV_per_atom": 133, "magnetic_order": "antiferromagnetic"}, "notes_on_the_results": {"notes": ["Every transition is moved up by 0.78 eV, which makes the least direct gap 1.62 eV, as in HSE06. That is also its band gap.", "The transition across r²SCAN+U's least direct gap is weak: its Kane energy 2|p|²/m is 0.02 eV, as a mean over polarisations (0.03 across c and 0.00 along c). The first transition at that point whose mean Kane energy is 1 eV or more lies 2.86 eV higher.", "Some polarisation reaches 1 per μm at 1.85 eV, and at 2.18 eV all of them do, a spread of 0.33 eV. By axis, it is first reached at 1.86 eV across c and 2.18 eV along c.", "Up to 9 eV, the mean ε₂, smoothed by 0.1 eV, has 5 peaks, of which the lowest in energy and the most prominent are 0.57 at 2.4 eV, 3.1 at 4.1 eV, 2.6 at 5.4 eV and 4.0 at 7.8 eV.", "Light of 589 nm lies above the direct gap, so the index there is the real part of a complex one, which we haven't tested and which can change fast with the wavelength. The mean index doesn't rise from 656 nm to 486, where it is 2.29 and 2.21, so it has no Abbe number.", "Sunlight (AM1.5G) offers 24.9 mA/cm² above the band gap of 1.62 eV, of which a film 500 nm thick on a mirror, with no reflection at its front, absorbs 16.9. With only the radiative loss of a perfect absorber with that gap, a film's efficiency would be 20.4%.", "The order of its spins splits polarisations that the given structure makes alike, so the spread of the onsets is unsure, and the birefringence may owe something to that order."]}, "run_times": {"this_property": ["HSE06 single point (24 atoms, 32 k-points, spin-polarised): 38 s on 16 vCPUs (AMD EPYC).", "r²SCAN+U single point with independent-particle optics (24 atoms, 128 k-points, 32-point k-mesh for the optics, 187 bands, k·p interpolation between the k-points, spin-polarised): 62 s on 16 vCPUs (AMD EPYC).", "r²SCAN+U single point with independent-particle optics (24 atoms, 128 k-points, 1 k-point for the optics, 41 empty bands, spin-polarised): 69 s on 16 vCPUs (AMD EPYC).", "Together these used 45 vCPU-minutes."]}}